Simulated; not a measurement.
{"material": "amorphous SiO₂/largely crystalline HfO₂ with an oxide layer of 50% Gd and 50% Ti", "family": "dipole layers between amorphous silica and largely crystalline hafnia", "design": {"dopant": "Gd", "codopant": "Ti", "share": 50}, "added_cations_1e14_per_cm2": {"Gd": 3.63, "Ti": 3.63}, "method": "Learned potentials made this structure. NEP89 quenched the two films, and PET-MAD relaxed them, and then, with every mass set to 25 u, melted the middle of the stack at 5000 K, held it at 3200 K for 4.5 ps, cooled it to 1400 K in 9 ps and then to 100 K, and relaxed it. r²SCAN in VASP at 420 eV (PAW, Γ point, dipole correction) then relaxed it for up to 12 steps, towards 0.12 eV/Å. Atoms tagged 0 stayed where the potentials put them, and those tagged 2 moved as one body. A threshold shift is the vacuum step of a blank, which is the same stack with a layer of HfO₂, less this stack's. The learned potential is poor for open 4f shells, so it melted Y in place of Gd, and only the DFT relaxation tells the two apart. There Gd is trivalent, with its 4f electrons held in the core, so their levels are left out of the gap. Our DFT code has no PAW file of Eu, Gd or Yb with 4f in the core, so VASP calculated these cells. The undoped ones are our DFT code's.", "check_against_measurements": "This method missed its check: for six elements, differences between mean shifts were 0.32 V off, where 0.25 was allowed and predicting no change gives 0.44. That supports a large change's direction, and not its size. The other quantities are unchecked. Measured with Gd alone, in other stacks: about −0.35 V from a cap of unknown dose, though +0.11 V without the gate's silicon overlayer (Caraveo-Frescas et al., Applied Physics Letters, 2012). Measured with Ti alone, in other stacks: about +0.25 V for 1 nm of its oxide (Maeng et al., Applied Physics Letters 96, 082905, 2010).", "limits": "There is no silicon channel, gate metal or fixed charge, and the layer was put at the interface by hand. The potentials have no explicit long-range electrostatics. PET-MAD's energies favour large dipoles more than r²SCAN's do, so it probably exaggerates differences between layers. The slab's free faces can set its gap. The melt's height is fixed by an assumed volume for each oxide, which the added thickness mostly repeats.", "note": "This is one small glass. Its step scatters from glass to glass by 0.6 to 1.2 V, depending on the layer, so only the mean of many is a prediction. A state's shares are of its weight inside VASP's PAW spheres, and another division would give other shares.", "zero_of_the_shifts": "The blank only adds HfO₂ to HfO₂, which should shift nothing, yet its vacuum step lies 0.26 ± 0.05 V from that of the stack with no layer, for an unknown cause. So the zero of these shifts is unsure by about that much, and those from the blank were mostly more negative than the measured ones.", "threshold_shift_of_all_cells_V": {"mean": -0.309, "standard_error": 0.072, "cells": 126, "mean_from_the_stack_with_no_layer": -0.04}, "r2SCAN": {"vacuum_step_hafnia_less_silica_eV": -0.665, "slab_gap_eV": 2.887, "highest_filled_state_shares": {"O": 0.92, "Si": 0.0, "Hf": 0.08, "Ti": 0.0, "Gd": 0.0}, "lowest_empty_state_shares": {"O": 0.08, "Si": 0.0, "Hf": 0.04, "Ti": 0.87, "Gd": 0.0}, "threshold_shift_V": -0.251, "largest_force_left_eV_per_angstrom": 0.423, "dopants": {"Gd": {"effective_coordination_number": 5.5, "oxygen_bond_angstrom": 2.278, "share_of_its_oxygens_on_Si": 0.63, "share_of_its_oxygens_on_Hf": 0.58}, "Ti": {"effective_coordination_number": 4.22, "oxygen_bond_angstrom": 1.886, "share_of_its_oxygens_on_Si": 0.22, "share_of_its_oxygens_on_Hf": 0.83}}, "Si_O_Si_bridges": 42, "oxygens_on_one_Si": 14, "O_O_bonds": 0}, "structure_from_the_learned_potentials": {"cell_angstrom": [10.5, 10.5, 29.0], "elements": "O O O O O O O O O O Si O O Si O Si O Si Si Si O O Si O Si Si O O O O O O O O O Si Si Si Si O O O O Si Si Si Si O O O O O O Si O Si Si Si O Si Si O O O Si O O O O O O O O O Hf O O Hf O O O O Hf Hf O Hf Hf O O O O O O O Hf Hf Hf O O O Hf O O O O Hf O O O O O Hf Hf O O O O Hf O O O Hf Hf O O Hf Hf O O O Hf O Hf O O Hf Hf O Hf O Hf O O O Ti Ti Ti O O O O Gd O O Gd Ti O O Gd O O O O O Gd O", "tags": "1111110101100110011011001100011111101000000011001010110101000101010000002122121222221111211211111221122111122212122222112121221122222111112122111111111111111111111111", "positions_angstrom": [[10.208, 6.757, 13.621], [4.276, 3.552, 14.661], [8.822, 10.181, 10.575], [0.91, 0.265, 10.478], [9.795, 3.698, 10.16], [9.882, 2.115, 16.411], [4.453, 9.65, 6.779], [0.377, 8.682, 12.005], [8.537, 1.467, 6.33], [1.895, 6.627, 12.112], [2.74, 5.463, 11.408], [7.376, 3.233, 5.017], [0.946, 4.693, 7.019], [7.259, 0.309, 14.459], [6.156, 0.053, 10.618], [6.876, 3.673, 8.941], [5.668, 2.308, 6.542], [3.077, 3.223, 13.602], [0.833, 3.305, 10.336], [7.638, 4.477, 6.058], [7.54, 4.76, 9.993], [6.953, 2.138, 9.436], [7.037, 1.801, 5.803], [3.736, 7.984, 8.838], [0.397, 0.838, 15.716], [10.175, 10.237, 9.62], [4.227, 7.091, 6.431], [0.634, 2.072, 6.611], [2.06, 8.692, 6.912], [9.501, 3.762, 12.975], [0.95, 2.468, 11.783], [3.921, 5.892, 10.414], [3.489, 4.431, 12.495], [7.444, 8.74, 12.223], [9.776, 6.222, 11.115], [10.15, 5.696, 7.043], [0.29, 7.113, 12.157], [1.544, 3.213, 7.348], [5.978, 0.838, 9.19], [6.539, 0.26, 5.426], [0.088, 8.867, 8.745], [5.784, 6.479, 8.408], [7.687, 3.846, 7.556], [4.573, 2.698, 7.668], [6.431, 7.516, 12.244], [4.799, 6.996, 9.597], [0.469, 8.68, 7.163], [9.09, 5.178, 5.918], [5.728, 7.587, 10.772], [5.279, 3.87, 8.583], [4.894, 6.07, 15.675], [10.352, 9.984, 6.387], [1.519, 3.638, 14.091], [7.507, 10.196, 11.505], [9.738, 0.863, 8.517], [0.287, 2.879, 13.24], [5.798, 6.813, 6.801], [9.147, 5.186, 9.999], [4.536, 1.378, 8.624], [9.944, 0.983, 6.917], [3.575, 8.362, 7.249], [7.248, 6.122, 12.577], [6.461, 5.6, 5.972], [1.052, 9.957, 14.957], [6.073, 9.755, 6.642], [1.641, 4.644, 10.642], [9.519, 5.755, 8.536], [6.605, 8.215, 6.49], [3.15, 3.108, 7.008], [6.627, 10.364, 8.058], [1.504, 2.949, 8.936], [10.481, 7.232, 6.646], [4.512, 1.357, 22.165], [9.754, 5.312, 20.275], [1.01, 8.078, 23.555], [1.008, 9.332, 21.972], [3.171, 1.641, 13.366], [6.259, 5.494, 22.454], [5.318, 7.485, 13.446], [1.012, 6.606, 22.167], [6.258, 4.119, 23.925], [8.006, 9.334, 21.972], [9.76, 5.495, 22.455], [4.512, 2.826, 23.556], [7.2, 4.735, 14.823], [9.568, 1.189, 18.569], [9.78, 6.479, 18.391], [9.565, 10.474, 20.151], [8.009, 6.609, 22.165], [6.36, 0.194, 20.18], [5.568, 3.116, 17.01], [1.013, 4.081, 21.975], [4.551, 5.345, 18.375], [10.36, 7.701, 16.695], [5.154, 8.129, 15.741], [0.826, 3.924, 19.881], [4.991, 7.165, 19.41], [2.762, 1.679, 23.982], [2.759, 4.12, 23.933], [7.86, 2.321, 18.3], [5.992, 1.396, 18.655], [9.755, 1.68, 23.982], [2.762, 6.93, 23.983], [10.459, 10.384, 17.078], [8.546, 10.168, 15.198], [8.861, 5.374, 13.894], [9.616, 2.753, 19.994], [6.259, 9.37, 23.93], [8.01, 1.362, 22.156], [4.51, 6.609, 22.163], [2.505, 0.099, 20.237], [9.757, 0.244, 22.456], [2.688, 0.887, 18.402], [6.258, 6.928, 23.982], [9.76, 6.93, 23.981], [4.516, 9.333, 21.97], [4.507, 4.082, 21.974], [2.759, 0.244, 22.455], [2.672, 4.737, 20.302], [3.164, 7.704, 20.039], [1.009, 1.357, 22.172], [4.548, 4.0, 19.94], [4.511, 8.078, 23.554], [0.408, 7.688, 19.525], [2.76, 9.371, 23.924], [8.01, 2.828, 23.551], [7.8, 9.268, 19.844], [6.42, 7.996, 20.347], [8.01, 4.086, 21.969], [6.264, 1.677, 23.979], [8.009, 8.079, 23.556], [9.758, 4.122, 23.926], [6.262, 0.242, 22.454], [6.253, 2.863, 20.044], [4.497, 0.548, 17.398], [0.875, 3.631, 16.492], [7.96, 3.972, 19.805], [5.807, 10.012, 14.799], [1.01, 2.83, 23.559], [3.067, 8.349, 15.763], [2.761, 5.492, 22.459], [9.755, 9.371, 23.927], [6.145, 5.365, 20.324], [4.009, 2.21, 19.19], [8.583, 8.927, 16.684], [4.46, 4.587, 16.71], [1.767, 8.764, 19.962], [0.101, 1.459, 14.015], [7.534, 0.621, 12.854], [1.122, 2.257, 18.596], [2.079, 9.393, 18.078], [7.916, 3.409, 16.353], [6.881, 1.758, 15.116], [7.297, 7.998, 15.956], [1.278, 0.008, 12.549], [1.43, 8.792, 16.407], [2.752, 4.191, 16.655], [9.822, 4.607, 15.568], [4.671, 1.413, 15.408], [1.839, 1.609, 16.194], [8.254, 4.998, 18.102], [7.862, 10.344, 17.974], [8.403, 7.925, 18.425], [5.17, 8.081, 17.701], [5.468, 5.279, 13.736], [0.591, 4.853, 18.069]]}, "structure_after_r2SCAN": {"cell_angstrom": [10.5, 10.5, 29.0], "elements": "O O O O O O O O O O Si O O Si O Si O Si Si Si O O Si O Si Si O O O O O O O O O Si Si Si Si O O O O Si Si Si Si O O O O O O Si O Si Si Si O Si Si O O O Si O O O O O O O O O Hf O O Hf O O O O Hf Hf O Hf Hf O O O O O O O Hf Hf Hf O O O Hf O O O O Hf O O O O O Hf Hf O O O O Hf O O O Hf Hf O O Hf Hf O O O Hf O Hf O O Hf Hf O Hf O Hf O O O Ti Ti Ti O O O O Gd O O Gd Ti O O Gd O O O O O Gd O", "tags": "1111110101100110011011001100011111101000000011001010110101000101010000002122121222221111211211111221122111122212122222112121221122222111112122111111111111111111111111", "positions_angstrom": [[10.046, 6.786, 13.594], [4.006, 3.592, 14.466], [8.747, 10.144, 10.501], [0.833, 0.304, 10.493], [9.718, 3.704, 10.055], [9.39, 2.041, 16.234], [4.453, 9.65, 6.779], [0.245, 8.662, 11.862], [8.537, 1.467, 6.33], [1.757, 6.585, 12.12], [2.588, 5.503, 11.282], [7.376, 3.233, 5.017], [0.946, 4.693, 7.019], [7.084, 0.373, 14.313], [6.099, 0.056, 10.602], [6.876, 3.673, 8.941], [5.668, 2.308, 6.542], [2.799, 3.213, 13.448], [0.764, 3.4, 10.252], [7.638, 4.477, 6.058], [7.482, 4.784, 9.976], [6.959, 2.137, 9.432], [7.037, 1.801, 5.803], [3.736, 7.984, 8.838], [-0.264, 0.689, 15.494], [10.139, 10.223, 9.615], [4.227, 7.091, 6.431], [0.634, 2.072, 6.611], [2.06, 8.692, 6.912], [9.306, 3.824, 12.765], [0.886, 2.608, 11.686], [3.921, 5.962, 10.485], [3.2, 4.325, 12.279], [7.382, 8.832, 12.265], [9.652, 6.21, 11.124], [10.15, 5.696, 7.043], [0.168, 7.113, 12.145], [1.544, 3.213, 7.348], [5.978, 0.838, 9.19], [6.539, 0.26, 5.426], [0.088, 8.867, 8.745], [5.784, 6.479, 8.408], [7.687, 3.846, 7.556], [4.573, 2.698, 7.668], [6.366, 7.616, 12.176], [4.8, 7.017, 9.59], [0.469, 8.68, 7.163], [9.09, 5.178, 5.918], [5.751, 7.697, 10.674], [5.279, 3.87, 8.583], [4.528, 6.081, 15.399], [10.352, 9.984, 6.387], [1.26, 3.586, 13.995], [7.469, 10.24, 11.469], [9.738, 0.863, 8.517], [0.038, 2.877, 13.079], [5.798, 6.813, 6.801], [9.079, 5.2, 9.978], [4.536, 1.378, 8.624], [9.944, 0.983, 6.917], [3.575, 8.362, 7.249], [7.152, 6.221, 12.456], [6.461, 5.6, 5.972], [0.519, 9.842, 14.757], [6.073, 9.755, 6.642], [1.5, 4.827, 10.37], [9.519, 5.755, 8.536], [6.605, 8.215, 6.49], [3.15, 3.108, 7.008], [6.627, 10.364, 8.058], [1.504, 2.949, 8.936], [10.481, 7.232, 6.646], [3.998, 1.363, 21.86], [9.281, 5.313, 19.993], [0.496, 8.084, 23.25], [0.493, 9.338, 21.667], [2.941, 1.613, 13.282], [5.744, 5.499, 22.149], [5.148, 7.559, 13.277], [0.498, 6.612, 21.862], [5.744, 4.124, 23.62], [7.492, 9.34, 21.667], [9.245, 5.501, 22.15], [3.997, 2.832, 23.251], [6.945, 4.77, 14.578], [9.064, 1.183, 18.351], [9.368, 6.42, 18.128], [9.07, 10.472, 19.906], [7.495, 6.615, 21.86], [5.885, 0.202, 19.921], [5.171, 3.1, 16.795], [0.498, 4.086, 21.67], [4.073, 5.347, 18.079], [9.965, 7.624, 16.477], [4.85, 8.123, 15.49], [0.34, 3.915, 19.617], [4.524, 7.138, 19.144], [2.247, 1.684, 23.677], [2.245, 4.125, 23.628], [7.35, 2.288, 18.135], [5.479, 1.429, 18.457], [9.241, 1.686, 23.677], [2.247, 6.936, 23.678], [9.966, 10.295, 16.96], [8.423, 10.304, 15.06], [8.676, 5.394, 13.767], [9.135, 2.768, 19.714], [5.745, 9.376, 23.625], [7.496, 1.368, 21.851], [3.996, 6.614, 21.858], [1.983, 0.112, 19.916], [9.243, 0.25, 22.15], [2.214, 0.87, 18.072], [5.744, 6.933, 23.676], [9.245, 6.936, 23.676], [4.001, 9.339, 21.665], [3.992, 4.087, 21.669], [2.245, 0.25, 22.15], [2.171, 4.769, 20.007], [2.707, 7.706, 19.749], [0.494, 1.362, 21.867], [4.018, 4.01, 19.651], [3.997, 8.084, 23.249], [-0.02, 7.649, 19.226], [2.246, 9.377, 23.618], [7.495, 2.834, 23.246], [7.308, 9.269, 19.586], [5.936, 8.006, 20.039], [7.495, 4.092, 21.664], [5.75, 1.683, 23.674], [7.494, 8.084, 23.251], [9.244, 4.127, 23.621], [5.748, 0.247, 22.149], [5.725, 2.903, 19.8], [4.061, 0.524, 17.17], [0.511, 3.465, 16.334], [7.46, 3.96, 19.557], [5.645, 10.034, 14.586], [0.495, 2.835, 23.254], [2.73, 8.39, 15.438], [2.246, 5.497, 22.154], [9.24, 9.377, 23.622], [5.61, 5.388, 20.028], [3.499, 2.22, 18.897], [8.23, 8.89, 16.564], [4.061, 4.558, 16.425], [1.299, 8.768, 19.668], [-0.238, 1.442, 13.781], [7.465, 0.747, 12.742], [0.662, 2.257, 18.343], [1.677, 9.368, 17.765], [7.545, 3.457, 16.192], [6.612, 1.793, 14.945], [6.973, 8.019, 15.655], [1.25, -0.055, 12.544], [1.054, 8.709, 16.133], [2.384, 3.969, 16.477], [9.53, 4.536, 15.377], [4.413, 1.398, 15.198], [1.285, 1.424, 16.011], [7.794, 5.009, 17.881], [7.425, 10.32, 17.735], [8.019, 7.913, 18.206], [4.78, 8.013, 17.423], [5.248, 5.308, 13.466], [0.157, 4.807, 17.809]]}, "run_times": ["melt and quench of 2 cells with the learned potential PET-MAD, 64 runs (166 atoms): 3,699 to 5,642 s each on 4 vCPUs (AMD EPYC).", "r²SCAN relaxation in VASP, 128 runs (166 atoms): 1,316 to 18,866 s each on 16 vCPUs (AMD EPYC, Intel Xeon).", "HSE06 single point in VASP, 4 runs (166 atoms): 1,279 to 2,992 s each on 16 vCPUs (AMD EPYC, Intel Xeon)."]}